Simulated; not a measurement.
{"material": "amorphous SiO₂/largely crystalline HfO₂ with an oxide layer of 75% Tl and 25% Sc", "family": "dipole layers between amorphous silica and largely crystalline hafnia", "design": {"dopant": "Sc", "codopant": "Tl", "share": 75}, "added_cations_1e14_per_cm2": {"Sc": 1.81, "Tl": 5.44}, "method": "Learned potentials made this structure. NEP89 quenched the two films, and PET-MAD relaxed them, and then, with every mass set to 25 u, melted the middle of the stack at 5000 K, held it at 3200 K for 4.5 ps, cooled it to 1400 K in 9 ps and then to 100 K, and relaxed it. r²SCAN at 500 eV (PAW, Γ point, dipole correction) then relaxed it for up to 12 steps, towards 0.12 eV/Å. Atoms tagged 0 stayed where the potentials put them, and those tagged 2 moved as one body. The undoped stacks' and crystalline oxides' values were calculated beforehand in the DFT code, with the same PAW files. A threshold shift is the vacuum step of a blank, which is the same stack with a layer of HfO₂, less this stack's.", "check_against_measurements": "This method missed its check: for six elements, differences between mean shifts were 0.32 V off, where 0.25 was allowed and predicting no change gives 0.44. That supports a large change's direction, and not its size. The other quantities are unchecked. Measured with Sc alone, in other stacks: −0.05 V for a whole film of its oxide, with fixed charge taken out (Adachi et al., ECS Transactions 11(4), 157, 2007). No measured shift was compared for Tl.", "limits": "There is no silicon channel, gate metal or fixed charge, and the layer was put at the interface by hand. The potentials have no explicit long-range electrostatics. PET-MAD's energies favour large dipoles more than r²SCAN's do, so it probably exaggerates differences between layers. The slab's free faces can set its gap. The melt's height is fixed by an assumed volume for each oxide, which the added thickness mostly repeats.", "note": "This is one small glass. Its step scatters from glass to glass by 0.6 to 1.2 V, depending on the layer, so only the mean of many is a prediction. A state's shares are as the DFT code divides it among the atoms, and another division would give other shares.", "zero_of_the_shifts": "The blank only adds HfO₂ to HfO₂, which should shift nothing, yet its vacuum step lies 0.26 ± 0.05 V from that of the stack with no layer, for an unknown cause. So the zero of these shifts is unsure by about that much, and those from the blank were mostly more negative than the measured ones.", "threshold_shift_of_all_cells_V": {"mean": -1.043, "standard_error": 0.072, "cells": 125, "mean_from_the_stack_with_no_layer": -0.776}, "r2SCAN": {"vacuum_step_hafnia_less_silica_eV": -0.809, "slab_gap_eV": 3.441, "highest_filled_state_shares": {"Si": 0.01, "O": 0.65, "Hf": 0.02, "Tl": 0.3, "Sc": 0.02}, "lowest_empty_state_shares": {"Si": 0.01, "O": 0.3, "Hf": 0.02, "Tl": 0.62, "Sc": 0.05}, "threshold_shift_V": -1.212, "largest_force_left_eV_per_angstrom": 0.12, "dopants": {"Sc": {"effective_coordination_number": 4.34, "oxygen_bond_angstrom": 2.021, "share_of_its_oxygens_on_Si": 0.22, "share_of_its_oxygens_on_Hf": 0.78}, "Tl": {"effective_coordination_number": 3.72, "oxygen_bond_angstrom": 2.659, "share_of_its_oxygens_on_Si": 0.5, "share_of_its_oxygens_on_Hf": 0.55}}, "Si_O_Si_bridges": 45, "oxygens_on_one_Si": 6, "O_O_bonds": 0}, "structure_from_the_learned_potentials": {"cell_angstrom": [10.5, 10.5, 29.0], "elements": "Si O O Si O O Si O O O O O O O O O O O Si Si O Si O O O O Si Si O O Si O O Si Si O Si O Si Si O O O O Si Si O O O O O O O Si Si O O O Si Si Si O O Si O O O Si O O O Si O Hf Hf O Hf O O O Hf O O Hf O O O O O O Hf Hf Hf O O O O Hf O Hf Hf O O Hf Hf O O Hf O Hf Hf O Hf O Hf O Hf O O O O O Hf O O Hf O O O Hf O O O O O O O O O O O Hf O Hf Tl Tl O O O Sc Tl Tl Tl Tl O O O Sc", "tags": "11011001011100100110111101100100010001010000011110010010001101101000101011122212211221222112121122221112122112222112111122112212112121122122111211111111111111", "positions_angstrom": [[4.236, 10.04, 11.462], [0.898, 7.575, 10.178], [6.627, 9.704, 5.398], [9.639, 0.388, 13.367], [10.293, 4.331, 13.358], [6.718, 4.893, 7.592], [4.509, 2.993, 8.305], [5.912, 2.855, 9.084], [7.6, 8.615, 7.69], [9.395, 1.658, 14.311], [3.311, 6.653, 9.818], [6.941, 9.677, 10.229], [5.556, 5.339, 5.255], [1.045, 4.351, 5.916], [4.138, 9.823, 9.872], [8.348, 3.036, 8.255], [1.243, 9.675, 5.529], [7.212, 4.661, 10.212], [1.932, 6.435, 10.698], [0.204, 8.68, 6.305], [4.329, 8.536, 12.11], [6.988, 10.05, 11.818], [2.894, 0.305, 11.94], [9.285, 9.072, 9.879], [4.457, 6.346, 7.374], [8.313, 0.224, 12.394], [5.553, 7.643, 12.785], [7.862, 9.688, 6.475], [9.864, 2.401, 6.218], [1.439, 4.92, 10.273], [4.021, 10.445, 8.415], [7.293, 3.114, 5.807], [2.915, 6.08, 5.282], [0.828, 3.467, 9.88], [3.371, 5.82, 8.437], [4.822, 3.277, 6.726], [7.117, 3.914, 8.836], [6.81, 8.714, 12.766], [1.555, 5.878, 6.171], [7.418, 6.06, 10.943], [3.652, 4.265, 8.855], [3.831, 10.454, 5.294], [1.917, 5.953, 7.752], [3.85, 1.557, 8.504], [6.113, 4.17, 6.253], [1.489, 0.77, 11.226], [7.515, 7.16, 9.787], [9.902, 3.515, 10.682], [5.561, 0.351, 11.967], [1.891, 1.73, 6.147], [5.171, 9.845, 7.433], [2.149, 6.472, 12.272], [8.015, 0.734, 6.964], [0.844, 2.901, 6.652], [9.322, 4.229, 12.068], [9.223, 9.119, 5.797], [2.683, 10.059, 7.579], [0.941, 3.118, 8.265], [0.34, 8.922, 9.508], [7.83, 8.656, 9.316], [2.395, 0.167, 6.092], [6.15, 6.403, 11.905], [8.007, 3.479, 12.632], [8.362, 2.306, 6.784], [1.136, 10.218, 10.057], [4.749, 7.971, 5.376], [0.517, 7.113, 5.914], [4.431, 6.442, 5.76], [8.842, 5.807, 11.691], [0.293, 8.938, 7.912], [0.379, 0.75, 12.37], [5.069, 9.499, 5.834], [3.665, 0.863, 15.766], [6.078, 2.011, 19.545], [3.44, 0.076, 17.601], [3.713, 9.144, 21.926], [4.831, 7.396, 22.215], [6.196, 0.393, 23.687], [0.126, 5.59, 18.115], [3.712, 5.65, 21.926], [4.828, 0.395, 22.212], [10.277, 7.298, 20.116], [2.207, 7.478, 19.367], [7.494, 9.138, 23.315], [3.713, 2.147, 21.924], [8.045, 5.359, 18.785], [8.964, 5.642, 21.926], [6.24, 2.139, 21.728], [8.638, 0.389, 23.737], [4.858, 9.307, 17.852], [8.175, 3.329, 14.622], [2.246, 9.143, 23.319], [9.336, 3.896, 18.221], [3.389, 3.897, 23.738], [1.678, 2.264, 10.615], [2.355, 3.95, 19.408], [8.638, 3.887, 23.736], [4.828, 3.898, 22.212], [8.643, 7.391, 23.743], [7.491, 2.138, 23.313], [1.145, 9.161, 19.502], [6.675, 2.118, 15.244], [2.337, 0.516, 19.304], [2.243, 2.145, 23.314], [5.905, 9.107, 19.548], [0.947, 3.896, 23.688], [8.965, 9.138, 21.926], [1.387, 5.698, 19.691], [7.144, 5.014, 15.038], [10.082, 7.39, 22.218], [10.078, 3.89, 22.213], [0.994, 9.134, 21.735], [7.493, 5.64, 23.315], [9.9, 9.154, 18.459], [9.053, 0.667, 18.569], [3.395, 7.398, 23.745], [1.33, 2.284, 19.711], [7.282, 7.772, 18.904], [4.211, 4.099, 15.368], [10.372, 0.471, 20.138], [6.242, 9.137, 21.731], [6.201, 7.391, 23.689], [6.086, 5.777, 19.336], [10.327, 3.86, 20.104], [6.197, 3.894, 23.687], [2.243, 5.646, 23.318], [0.074, 2.162, 18.133], [0.99, 2.139, 21.73], [9.435, 3.853, 16.212], [4.886, 2.393, 15.96], [6.241, 5.641, 21.73], [1.72, 9.524, 17.298], [0.991, 5.639, 21.733], [4.855, 1.886, 17.899], [7.902, 2.496, 18.671], [3.389, 0.397, 23.737], [8.962, 2.138, 21.923], [5.44, 3.902, 19.98], [0.952, 7.39, 23.694], [0.947, 0.395, 23.688], [9.549, 7.509, 16.494], [9.123, 7.164, 18.435], [5.02, 7.345, 20.125], [10.079, 0.39, 22.213], [0.752, 5.625, 15.669], [8.64, 6.976, 14.124], [4.945, 0.406, 20.146], [5.093, 7.184, 14.236], [7.286, 0.136, 19.283], [5.418, 5.671, 15.602], [2.463, 4.124, 12.984], [0.91, 2.247, 15.533], [6.87, 9.938, 15.664], [2.302, 8.228, 13.874], [10.059, 9.609, 14.265], [9.026, 0.225, 16.669], [5.384, 5.764, 17.561], [10.367, 9.316, 16.309]]}, "structure_after_r2SCAN": {"cell_angstrom": [10.5, 10.5, 29.0], "elements": "Si O O Si O O Si O O O O O O O O O O O Si Si O Si O O O O Si Si O O Si O O Si Si O Si O Si Si O O O O Si Si O O O O O O O Si Si O O O Si Si Si O O Si O O O Si O O O Si O Hf Hf O Hf O O O Hf O O Hf O O O O O O Hf Hf Hf O O O O Hf O Hf Hf O O Hf Hf O O Hf O Hf Hf O Hf O Hf O Hf O O O O O Hf O O Hf O O O Hf O O O O O O O O O O O Hf O Hf Tl Tl O O O Sc Tl Tl Tl Tl O O O Sc", "tags": "11011001011100100110111101100100010001010000011110010010001101101000101011122212211221222112121122221112122112222112111122112212112121122122111211111111111111", "positions_angstrom": [[4.213, 10.052, 11.445], [0.992, 7.615, 10.203], [6.627, 9.704, 5.398], [9.613, 0.486, 13.339], [10.286, 4.449, 13.287], [6.718, 4.893, 7.592], [4.509, 2.993, 8.305], [5.913, 2.854, 9.078], [7.6, 8.615, 7.69], [9.321, 1.764, 14.252], [3.356, 6.649, 9.817], [6.988, 9.808, 10.152], [5.556, 5.339, 5.255], [1.045, 4.351, 5.916], [4.131, 9.806, 9.86], [8.348, 3.036, 8.255], [1.243, 9.675, 5.529], [7.176, 4.689, 10.196], [1.992, 6.445, 10.718], [0.204, 8.68, 6.305], [4.312, 8.553, 12.094], [6.984, 10.097, 11.757], [2.858, 0.305, 11.897], [9.269, 8.889, 9.9], [4.457, 6.346, 7.374], [8.292, 0.272, 12.369], [5.55, 7.678, 12.765], [7.862, 9.688, 6.475], [9.864, 2.401, 6.218], [1.466, 4.946, 10.271], [4.021, 10.445, 8.415], [7.293, 3.114, 5.807], [2.915, 6.08, 5.282], [0.83, 3.505, 9.872], [3.371, 5.82, 8.437], [4.822, 3.277, 6.726], [7.117, 3.914, 8.836], [6.828, 8.713, 12.636], [1.555, 5.878, 6.171], [7.335, 6.088, 10.942], [3.652, 4.265, 8.855], [3.831, 10.454, 5.294], [1.917, 5.953, 7.752], [3.85, 1.557, 8.504], [6.113, 4.17, 6.253], [1.452, 0.802, 11.204], [7.276, 7.221, 9.81], [9.889, 3.594, 10.637], [5.54, 0.364, 11.936], [1.891, 1.73, 6.147], [5.171, 9.845, 7.433], [2.235, 6.468, 12.287], [8.015, 0.734, 6.964], [0.844, 2.901, 6.652], [9.306, 4.334, 12.008], [9.223, 9.119, 5.797], [2.683, 10.059, 7.579], [0.941, 3.118, 8.265], [0.328, 8.9, 9.513], [7.783, 8.655, 9.315], [2.395, 0.167, 6.092], [6.089, 6.366, 11.958], [7.988, 3.614, 12.599], [8.362, 2.306, 6.784], [1.033, 10.256, 10.05], [4.749, 7.971, 5.376], [0.517, 7.113, 5.914], [4.431, 6.442, 5.76], [8.813, 5.904, 11.6], [0.293, 8.938, 7.912], [0.358, 0.847, 12.358], [5.069, 9.499, 5.834], [3.752, 1.042, 15.788], [6.262, 2.146, 19.523], [3.619, 0.206, 17.602], [3.925, 9.278, 21.896], [5.042, 7.53, 22.185], [6.407, 0.527, 23.657], [0.299, 5.711, 18.063], [3.923, 5.784, 21.897], [5.04, 0.529, 22.182], [10.457, 7.427, 20.076], [2.384, 7.603, 19.345], [7.706, 9.273, 23.286], [3.925, 2.281, 21.895], [8.23, 5.492, 18.771], [9.175, 5.776, 21.897], [6.451, 2.273, 21.699], [8.85, 0.523, 23.708], [5.054, 9.448, 17.805], [8.213, 3.513, 14.597], [2.457, 9.277, 23.29], [9.497, 4.028, 18.203], [3.601, 4.031, 23.709], [1.668, 2.293, 10.6], [2.535, 4.086, 19.37], [8.85, 4.021, 23.707], [5.04, 4.032, 22.183], [8.854, 7.525, 23.714], [7.702, 2.272, 23.283], [1.325, 9.285, 19.463], [6.725, 2.318, 15.28], [2.515, 0.651, 19.289], [2.454, 2.279, 23.285], [6.095, 9.238, 19.508], [1.158, 4.03, 23.659], [9.176, 9.273, 21.896], [1.552, 5.826, 19.656], [7.223, 5.214, 14.987], [10.294, 7.525, 22.188], [10.29, 4.024, 22.184], [1.205, 9.268, 21.706], [7.705, 5.774, 23.286], [10.079, 9.283, 18.413], [9.238, 0.803, 18.552], [3.606, 7.532, 23.716], [1.516, 2.426, 19.686], [7.464, 7.901, 18.868], [4.239, 4.296, 15.399], [10.557, 0.604, 20.106], [6.453, 9.271, 21.702], [6.413, 7.525, 23.659], [6.282, 5.911, 19.332], [10.517, 4.004, 20.077], [6.408, 4.028, 23.657], [2.454, 5.78, 23.289], [0.259, 2.317, 18.107], [1.201, 2.273, 21.701], [9.511, 3.957, 16.18], [4.932, 2.591, 15.983], [6.452, 5.775, 21.701], [1.904, 9.634, 17.297], [1.202, 5.773, 21.703], [5.004, 2.042, 17.899], [8.084, 2.629, 18.665], [3.6, 0.531, 23.707], [9.174, 2.272, 21.893], [5.639, 4.032, 19.97], [1.163, 7.524, 23.664], [1.159, 0.529, 23.658], [9.696, 7.637, 16.446], [9.294, 7.295, 18.395], [5.215, 7.484, 20.098], [10.29, 0.524, 22.184], [0.841, 5.69, 15.617], [8.845, 7.186, 13.994], [5.134, 0.534, 20.111], [5.09, 7.32, 14.245], [7.469, 0.266, 19.236], [5.499, 5.831, 15.611], [2.46, 4.107, 13.013], [0.865, 2.246, 15.522], [7.094, 10.227, 15.597], [2.413, 8.2, 13.918], [10.04, 9.718, 14.251], [9.263, 0.407, 16.642], [5.564, 5.862, 17.567], [10.544, 9.43, 16.288]]}, "run_times": ["melt and quench of 2 cells with the learned potential PET-MAD, 64 runs (158 atoms): 2,250 to 5,019 s each on 4 vCPUs (AMD EPYC, Intel Xeon).", "r²SCAN relaxation, 125 runs (158 atoms): 89 to 966 s each on 16 vCPUs (AMD EPYC, Intel Xeon).", "HSE06 single point, 4 runs (158 atoms): 521 to 695 s each on 16 vCPUs (AMD EPYC, Intel Xeon)."]}